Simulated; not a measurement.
{"formula": "K2FePuO6", "space_group": "Fm-3m", "property": "orbital make-up of the electronic states", "method": {"name": "r²SCAN+U (U = 2.5 eV on Fe and 1 eV on Pu), with Löwdin's projections of the states", "program": "dft", "known_error": "We haven't tested it with a U on an f shell, and without a U another choice of orbitals often changes a share by 10 to 60% of itself, and typically moves a centre by 0.1 eV, or by 0.3 for an early metal's d and 0.7 for a metal's p."}, "notes": ["The DFT code projects the states on free atoms' orbitals, made orthogonal by Löwdin's method, and our own script averages over energy, so counts and shares are approximate.", "A shell's centre is the mean energy of the middle 80% of its filled states, over all its element's atoms, and its marks are the means around their 10% and 90% points. Its count includes its share of the bonds, so a formally empty shell has one too.", "What a shell has below the lowest energy that is counted, as in the 2s bands of N, O and F, is left out, so its count can be short.", "Energies are from the valence-band top, and states are counted down to −12 eV, or −17 for K 3p. A shell may have gaps between its marks, so its centre is a mean and needn't be a level. Weight in a distant band can pull a mark far out, and the centre too.", "The U lowers the filled states of the shell that it acts on and raises the empty ones, so these figures depend on its size.", "In reality the 5f states of Pu are much changed by spin–orbit coupling and by correlation, which are left out, so their figures are only a rough guide.", "The shares of the highest filled and the lowest empty state are means over any states that are degenerate with them. Those within 0.3 eV can differ, since a flatter band nearby can outweigh that state.", "The rest of the states lies in shells that aren't named, such as most elements' outer s, or in no orbital, as between the atoms. Most metals' empty p shells aren't projected on, so their neighbours' counts and shares take in part of that weight.", "The d shell of Pu is wide enough to take in part of the neighbours' states, so its weight in the filled states can be too high.", "The remaining notes are on the crystal's structure and ground state.", "In our tests on oxides, the gap in r²SCAN with a U missed measured ones by 0.5 eV on average, and was about as often too wide as too narrow.", "With spin–orbit coupling a gap in r²SCAN+U is usually too narrow, so it needn't be nearer the real one than the gap without.", "r²SCAN+U can choose the wrong magnetic order, or give one to a crystal that really has none."], "caution": "The crystal's structure or ground state is in some doubt; see the notes after the results.", "structure": {"cell": {"a": 8.064}, "sites": [["K", "8c", 0.25, 0.25, 0.25], ["Fe", "4a", 0, 0, 0], ["Pu", "4b", 0.5, 0.5, 0.5], ["O", "24e", 0.2501, 0, 0]], "relaxed_in": "r²SCAN+U (U = 2.5 eV on Fe and 1 eV on Pu)", "starting_structure": "a calculated one from the Alexandria database"}, "values": {"filled_shells": {"K 3p": {"electrons_per_atom": 5.9, "centre_eV": -11.12, "lower_mark_eV": -11.2, "upper_mark_eV": -11.0}, "Fe 3d": {"electrons_per_atom": 5.6, "centre_eV": -5.65, "lower_mark_eV": -6.5, "upper_mark_eV": -1.8}, "Pu 6d": {"electrons_per_atom": 1.7, "centre_eV": -3.09, "lower_mark_eV": -6.3, "upper_mark_eV": -2.2}, "Pu 5f": {"electrons_per_atom": 4.7, "centre_eV": -2.04, "lower_mark_eV": -3.4, "upper_mark_eV": -1.0}, "O 2p": {"electrons_per_atom": 4.7, "centre_eV": -2.05, "lower_mark_eV": -4.2, "upper_mark_eV": -0.4}}, "shares_within_0.3_eV_of_the_valence_band_top_percent": {"O 2p": 87, "Pu 5f": 7, "Fe 3d": 2, "the rest": 4}, "shares_within_0.3_eV_of_the_conduction_band_bottom_percent": {"Pu 5f": 71, "O 2p": 21, "Fe 3d": 5, "the rest": 4}, "shares_of_the_highest_filled_state_percent": {"O 2p": 73, "Pu 5f": 17, "Fe 3d": 5, "the rest": 6}, "shares_of_the_lowest_empty_state_percent": {"Pu 5f": 63, "O 2p": 22, "the rest": 15}, "other_spins_edge_below_the_valence_band_top_eV": 0.09, "other_spins_edge_above_the_conduction_band_bottom_eV": 0.14, "top_and_bottom_have_opposite_spins": false}, "ground_state": {"method": "r²SCAN+U", "program": "dft", "energy_above_hull_meV_per_atom": 33, "magnetic_order": "ferromagnetic"}, "notes_on_the_results": {"notes": ["The highest energy at which K 3p holds most of the states is −11.00 eV, and the next band begins 4.20 eV above that.", "The remaining notes are on the crystal's structure and ground state.", "The ground state's moments on plutonium are the spins alone, without the orbital moments that spin–orbit coupling brings. The real moments on plutonium, and their order, may be quite different, or they may vanish.", "The electrons with a U may settle in several states, and this is the lowest that a search found in this cell."]}, "run_times": {"this_property": ["r²SCAN+U single point with density of states (10 atoms, 6×6×6 k-mesh, 12×12×12 k-mesh for the density of states, spin-polarised): 9 s on 16 vCPUs (Intel Xeon)."]}}